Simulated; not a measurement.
{"formula": "RbPuF5", "space_group": "P-1", "property": "Bader charges", "method": {"name": "r²SCAN+U (U = 1 eV on Pu), with Bader's analysis of the density", "program": "our DFT code", "known_error": "In our tests on over 100 crystals, our DFT code's and VASP's mean charges of an element differed by 0.01 e in the median, and by about 0.3 e at most, in perchlorates, where our DFT code's match a calculation with all the electrons."}, "notes": ["A Bader charge is not an oxidation state: in a salt it's usually smaller, and in an alloy it also counts how the atoms share the space.", "Our own script averages the atoms' charges, and gives any maximum of the density on a bond between two like atoms of a non-metal or metalloid to those atoms.", "The values leave out spin–orbit coupling.", "The remaining notes are on the crystal's structure and ground state.", "An order of f orbitals can distort a crystal far more here than it really does.", "r²SCAN+U can choose the wrong magnetic order, or give one to a crystal that really has none."], "caution": "The crystal's structure or ground state is in some doubt; see the notes after the results.", "values": {"mean_charges_e": {"Rb": 0.92, "Pu": 2.8, "F": -0.74}, "mean_basin_volumes_Å3": {"Rb": 25.7, "Pu": 15.2, "F": 14.9}}, "structure": {"cell": {"a": 3.956, "b": 7.04, "c": 8.691, "alpha": 84.28, "beta": 89.63, "gamma": 76.9}, "sites": [["Rb", "2i", 0.302, 0.4843, 0.2453], ["Pu", "1a", 0, 0, 0], ["Pu", "1b", 0, 0, 0.5], ["F", "2i", 0.0405, 0.8929, 0.2577], ["F", "2i", 0.1154, 0.7195, 0.9069], ["F", "2i", 0.1343, 0.6852, 0.5409], ["F", "2i", 0.4355, 0.1626, 0.9291], ["F", "2i", 0.462, 0.0901, 0.3729]], "relaxed_in": "r²SCAN+U (U = 1 eV on Pu)", "starting_structure": "a calculated one from the Alexandria database"}, "ground_state": {"method": "r²SCAN+U", "program": "our DFT code", "energy_above_hull_meV_per_atom": 16, "magnetic_order": "ferromagnetic", "kind_of_order_is_decided_in_this_method": false}, "notes_on_the_results": {"notes": ["The remaining notes are on the crystal's structure and ground state.", "The crystal's relaxation began in space group C2/c with 14 atoms in the primitive cell, and didn't keep that symmetry.", "The ground state's moments on plutonium are the spins alone, without the orbital moments that spin–orbit coupling brings. The real moments on plutonium, and their order, may be quite different, or they may vanish.", "The magnetic order is undecided, since the lowest states are too close to rank with confidence.", "The magnetic order is in doubt, since the runs that ranked the orders may have filled the orbitals differently."]}, "run_times": {"this_property": ["Our DFT code, r²SCAN+U single point with Bader charges (14 atoms, 192 k-points, spin-polarised): 44 s on 16 vCPUs (AMD EPYC)."]}}